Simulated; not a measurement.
{"formula": "La6Ag5", "space_group": "Immm", "property": "Bader charges", "method": {"name": "r²SCAN, with Bader's analysis of the density", "program": "our DFT code", "known_error": "In our tests on over 100 crystals, our DFT code's and VASP's mean charges of an element differed by 0.01 e in the median, and by about 0.3 e at most, in perchlorates, where our DFT code's match a calculation with all the electrons."}, "notes": ["Sites are numbered by element in the order of the structure's list, and are given only where an element's atoms differ by 0.05 e or more.", "A Bader charge is not an oxidation state: in a salt it's usually smaller, and in an alloy it also counts how the atoms share the space.", "Our own script averages the atoms' charges, and gives any maximum of the density on a bond between two like atoms of a non-metal or metalloid to those atoms.", "Electrons between the atoms, as in an electride, count as an atom's unless the density has a maximum there."], "structure": {"cell": {"a": 5.3, "b": 7.667, "c": 15.917}, "sites": [["La", "4g", 0, 0.2549, 0], ["La", "8l", 0, 0.2467, 0.3386], ["Ag", "2b", 0, 0.5, 0.5], ["Ag", "4i", 0, 0, 0.1709], ["Ag", "4j", 0.5, 0, 0.3262]], "relaxed_in": "r²SCAN", "starting_structure": "a calculated one from the Alexandria database"}, "values": {"mean_charges_e": {"La": 1.2, "Ag": -1.44}, "charges_of_unlike_sites_e": {"La1": 1.11, "La2": 1.24, "Ag1": -1.58, "Ag2": -1.29, "Ag3": -1.52}, "mean_basin_volumes_Å3": {"La": 27.3, "Ag": 31.9}}, "ground_state": {"method": "r²SCAN", "program": "our DFT code", "energy_above_hull_meV_per_atom": 66, "magnetic_order": "none"}, "run_times": {"this_property": ["Our DFT code, r²SCAN single point with Bader charges (11 atoms, 320 k-points): 11 s on 16 vCPUs (AMD EPYC)."]}}